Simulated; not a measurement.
{"formula": "SbClF8", "space_group": "P-1", "property": "electric field gradients and quadrupole couplings", "method": {"name": "r²SCAN+rVV10", "program": "dft", "known_error": "In our tests on 74 crystals, 83 quadrupole couplings of various elements lay typically 10% from the measured ones, and within 25% four times in five, though small ones can be far off."}, "notes": ["The gradients are for atoms at rest. Vzz is the tensor's principal value of largest size. A coupling is the size of eQVzz/h, for the isotope's tabulated quadrupole moment Q (Stone, IAEA, INDC(NDS)-0833, 2021). A site's number counts its element's sites in the structure's order.", "Spin–orbit coupling is left out, which can move the gradients at and beside Sb. In our tests it moved some heavy elements' by next to nothing, and Bi's in Bi₂Se₃ by over half.", "The remaining notes are on the crystal's structure and ground state.", "In a crystal of molecules, the gap in r²SCAN+rVV10 was typically 35 to 45% narrower than by G₀W₀ in our tests."], "structure": {"cell": {"a": 4.982, "b": 5.501, "c": 10.274, "alpha": 91.58, "beta": 95.82, "gamma": 92.94}, "sites": [["Sb", "1a", 0, 0, 0], ["Sb", "1b", 0, 0, 0.5], ["Cl", "2i", 0.427, 0.3983, 0.2526], ["F", "2i", 0.1122, 0.7263, 0.4114], ["F", "2i", 0.1238, 0.2108, 0.3679], ["F", "2i", 0.1808, 0.841, 0.1394], ["F", "2i", 0.178, 0.3092, 0.0632], ["F", "2i", 0.2801, 0.9433, 0.8957], ["F", "2i", 0.3361, 0.0369, 0.6017], ["F", "2i", 0.3722, 0.4646, 0.8346], ["F", "2i", 0.398, 0.5399, 0.612]], "relaxed_in": "r²SCAN+rVV10", "starting_structure": "a calculated one from the Materials Project"}, "values": {"sites": {"Sb1": {"Vzz_1e21_V_per_m2": 13.3, "asymmetry": 0.06, "isotope": "121Sb", "quadrupole_coupling_size_MHz": 175, "highest_NQR_line_MHz": 52.5}, "Sb2": {"Vzz_1e21_V_per_m2": 13.2, "asymmetry": 0.09, "isotope": "121Sb", "quadrupole_coupling_size_MHz": 173, "highest_NQR_line_MHz": 51.8}, "Cl": {"Vzz_1e21_V_per_m2": -77.5, "asymmetry": 0.24, "Vzz_axis": "at 90° to its shortest bond (to F)", "isotope": "35Cl", "quadrupole_coupling_size_MHz": 153, "highest_NQR_line_MHz": 77.3}, "F1": {"Vzz_1e21_V_per_m2": 16.7, "asymmetry": 0.03}, "F2": {"Vzz_1e21_V_per_m2": 17.1, "asymmetry": 0.14}, "F3": {"Vzz_1e21_V_per_m2": 16.4, "asymmetry": 0.1}, "F4": {"Vzz_1e21_V_per_m2": 14.4, "asymmetry": 0.39}, "F5": {"Vzz_1e21_V_per_m2": 16.4, "asymmetry": 0.06}, "F6": {"Vzz_1e21_V_per_m2": 16.5, "asymmetry": 0.07}, "F7": {"Vzz_1e21_V_per_m2": 38.5, "asymmetry": 0.24}, "F8": {"Vzz_1e21_V_per_m2": 37.9, "asymmetry": 0.24}}}, "ground_state": {"method": "r²SCAN+rVV10", "program": "dft", "energy_above_hull_meV_per_atom": 0, "magnetic_order": "none"}, "notes_on_the_results": {"notes": ["By Löwdin's projections, Cl's p orbital along the axis of Vzz holds 1.98 electrons, and the two across it 0.87 each on average. These counts move charge from anions to cations, so they compare only between sites with like neighbours, and to about 0.03 electron. In our tests such counts followed large changes of a gradient, but not always those of about 10%."]}, "run_times": {"this_property": ["r²SCAN+rVV10 single point with electric field gradients (20 atoms, 144 k-points): 15 s on 16 vCPUs (AMD EPYC).", "r²SCAN+rVV10 single point (20 atoms, 144 k-points): 21 s on 16 vCPUs (AMD EPYC).", "Together these used 9.6 vCPU-minutes."]}}